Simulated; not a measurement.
{"material": "V₂H on Si(110)", "family": "metallic compounds on silicon and germanium", "design": {"semiconductor": "Si", "face": "(110)", "contact": "V2H"}, "name": "V₂H on Si(110)", "semiconductor": "Si", "semiconductor_face": "(110)", "contact": "V2H", "contact_structure": "relaxed from COD 2300580", "contact_space_group": "C2/m", "spin": "none, so any magnetic order is left out", "terminating_element": null, "segregated_element": null, "method": "Periodic cells of alternating semiconductor and contact, each with two interfaces and its own orientation of the contact, which takes the strain. The learned potential PET-MAD chose each cell's endings and arrangement. Our DFT code then relaxed all but the semiconductor's middle in r²SCAN (PAW, 480 eV). A barrier joins r²SCAN's Fermi level to the bulk's HSE06 band edges through the electrostatic potential in that middle, with spin–orbit coupling in the valence edge. It and the interface energy are means of the cell's two interfaces. The interface energy is against the bulk semiconductor and the strained contact, whose strain energy is the learned potential's, at the chemical potentials given, which are in the middle of any range that is left free, and against the pure element for any added atoms. That with no reservoir has each cell at the potentials that favour it least, of those that the two crystals allow. A relaxation has settled once its forces are under 0.12 eV/Å and the next step promises under 0.03 eV, or once they are under 0.35 eV/Å and two steps have gained under 0.03 eV.", "check_against_measurements": {"summary": "This method failed its comparison with measurements on such contacts. Against published barriers of 12 compound contacts on Si and Ge, half of them sputtered nitrides and most with one reading, it was 0.30 eV off (root mean square). The difference between two contacts was 0.36 eV off, which is worse than the 0.26 eV of predicting none, and had the right sign in only 7 of 18 pairs that differ by 0.2 eV or more. Three of the nitrides, including the worst miss, had an amorphous layer at the interface, which the calculation lacks, but it fails without them too. SiGe and interface energies are unchecked. So these values are this method's, and aren't known to be a real contact's.", "properties": {}}, "notes": ["every interface is clean and at 0 K; the search lets the outer 3 to 4 Å of each crystal mix, which for a reactive metal can take up most or all of the contact, as that may be only 11 Å thick", "the search is short and can miss the lowest arrangement, and the barriers have no image lowering or band bending", "the k-mesh is shifted to leave out the zone's centre, so states at a band's very edge aren't sampled; a negative barrier means that the Fermi level lies in the band, and its size is rough", "VASP supplied the band edges' small steps from the k-mesh to the true extrema, and the spin–orbit shift"], "caution": "Some of these results are doubtful; see the notes after them.", "electron_barrier_eV": 0.48, "hole_barrier_eV": 0.64, "hse06_band_gap_eV": 1.12, "interface_energy_J_per_m2": 0.64, "interface_energy_with_no_reservoir_J_per_m2": 0.79, "values_are": "means over the cells", "cells_without_a_result": 0, "barrier_standard_error_eV": 0.11, "barrier_standard_error_is": "from the difference between a cell's two interfaces", "chemical_potentials_against_the_elements_eV": {"Si": 0.0, "V": -0.13, "H": -0.27}, "cells": [{"contact_face": "(110)", "contact_strains_percent": [1.6, 0.8], "area_angstrom2": 83.7, "formula": "H35Si101V85", "electron_barrier_eV": 0.49, "hole_barrier_eV": 0.63, "interface_energy_J_per_m2": 0.58, "rough_electron_barriers_at_the_semiconductors_upper_and_lower_faces_from_the_field_in_its_middle_eV": [0.39, 0.58], "depth_of_the_deepest_atom_whose_bonding_differs_from_the_bulks_angstrom": 3.8, "k_mesh": [6, 2, 1], "largest_force_eV_per_angstrom": 0.076, "relaxation_settled": true, "thickest_mixed_layer_angstrom": 2.4, "contact_atoms": 120, "contact_atoms_over_3.6_angstrom_from_the_semiconductors": 74, "structure_from_the_learned_potential": {"lattice_angstrom": [[0.0, 5.44, 0.0], [-15.386, 0.0, 0.0], [6.922, 1.644, 37.737]], "species": ["H", "H", "V", "H", "V", "V", "V", "V", "V", "V", "H", "H", "H", "V", "V", "V", "V", "V", "V", "H", "V", "Si", "Si", "Si", "V", "V", "V", "V", "Si", "Si", "Si", "V", "Si", "Si", "V", "Si", "Si", "Si", "Si", "Si", "Si", "Si", "Si", "Si", "Si", "Si", "Si", "Si", "Si", "Si", "Si", "Si", "Si", "Si", "Si", "Si", "Si", "Si", "Si", "Si", "Si", "Si", "Si", "Si", "Si", "Si", "Si", "Si", "Si", "Si", "Si", "Si", "Si", "Si", "Si", "Si", "Si", "Si", "Si", "Si", "Si", "Si", "Si", "Si", "Si", "Si", "Si", "Si", "Si", "Si", "Si", "Si", "Si", "Si", "Si", "Si", "Si", "Si", "Si", "Si", "Si", "Si", "Si", "Si", "Si", "Si", "Si", "Si", "Si", "Si", "Si", "Si", "Si", "Si", "Si", "Si", "Si", "V", "Si", "Si", "Si", "Si", "Si", "Si", "V", "Si", "Si", "Si", "Si", "Si", "H", "V", "V", "V", "V", "V", "V", "V", "H", "V", "V", "H", "V", "V", "V", "V", "V", "H", "H", "H", "H", "V", "V", "V", "V", "V", "V", "V", "V", "V", "V", "V", "V", "V", "V", "H", "H", "H", "H", "H", "H", "H", "V", "V", "V", "V", "V", "V", "V", "V", "V", "V", "V", "V", "V", "V", "H", "H", "H", "H", "H", "H", "H", "V", "V", "V", "V", "V", "V", "V", "V", "V", "V", "V", "V", "V", "V", "H", "H", "H", "H", "H", "H", "H", "V", "V", "V", "V", "V", "V", "V"], "cartesian_positions_angstrom": [[-4.539, 0.046, -15.459], [-12.619, 4.58, -15.003], [-1.829, 2.882, -14.765], [-10.189, 0.514, -14.824], [-15.032, 4.53, -14.665], [-6.151, 5.188, -14.634], [-8.28, 3.679, -14.592], [-3.973, 1.331, -14.4], [-12.745, 0.826, -14.449], [-10.57, 2.198, -14.472], [-3.669, 3.105, -14.3], [-2.786, 0.028, -14.067], [-9.8, 3.551, -13.609], [-14.592, 2.274, -13.476], [-5.786, 2.748, -13.446], [-7.838, 1.216, -13.409], [-1.283, 0.609, -13.294], [-12.484, 3.742, -13.313], [-10.178, -0.218, -13.164], [-9.612, 1.455, -13.064], [-3.56, 4.312, -12.926], [-1.255, 3.24, -12.515], [-14.231, 0.011, -12.522], [-5.435, 0.495, -12.395], [-3.35, 1.835, -11.764], [-7.459, 4.288, -12.222], [-12.066, 1.388, -11.87], [-9.645, 2.85, -11.955], [-7.335, 1.998, -11.195], [-13.891, 3.216, -11.234], [-11.524, 4.195, -11.196], [-15.704, 1.492, -11.064], [-1.927, 5.073, -11.072], [-5.288, 3.438, -11.222], [-4.099, -0.226, -10.16], [-9.208, 4.964, -10.72], [-15.136, 4.835, -9.878], [-9.996, 1.581, -9.852], [-2.364, 1.387, -9.517], [-6.693, -0.405, -9.894], [-13.743, 1.445, -9.536], [-11.826, 0.157, -9.4], [-3.842, 4.237, -7.824], [-5.443, 1.666, -9.59], [-5.697, 2.79, -7.576], [-7.596, 4.123, -7.821], [-15.428, 4.035, -7.682], [-9.585, 2.78, -7.822], [-1.998, 2.739, -7.629], [-11.561, 4.096, -7.622], [-13.497, 2.728, -7.593], [-13.46, 1.331, -5.731], [-9.584, 1.412, -5.84], [-5.745, 1.345, -5.751], [-1.945, 1.358, -5.74], [-11.507, 0.031, -5.735], [-7.675, 0.006, -5.832], [-3.842, -0.016, -5.776], [-0.023, 0.009, -5.785], [-11.539, 4.08, -3.846], [-7.693, 4.08, -3.846], [-3.846, 4.08, -3.846], [0.0, 4.08, -3.846], [-9.616, 2.72, -3.846], [-5.77, 2.72, -3.846], [-1.923, 2.72, -3.846], [-13.462, 2.72, -3.846], [-9.616, 1.36, -1.923], [-5.77, 1.36, -1.923], [-1.923, 1.36, -1.923], [-13.462, 1.36, -1.923], [-7.693, 0.0, -1.923], [-3.846, 0.0, -1.923], [0.0, 0.0, -1.923], [-11.539, 0.0, -1.923], [-7.693, 4.08, 0.0], [-3.846, 4.08, 0.0], [0.0, 4.08, 0.0], [-11.539, 4.08, 0.0], [-5.77, 2.72, 0.0], [-1.923, 2.72, 0.0], [-13.462, 2.72, 0.0], [-9.616, 2.72, 0.0], [-5.77, 1.36, 1.923], [-1.923, 1.36, 1.923], [-13.462, 1.36, 1.923], [-9.616, 1.36, 1.923], [-3.846, 0.0, 1.923], [0.0, 0.0, 1.923], [-11.539, 0.0, 1.923], [-7.693, 0.0, 1.923], [-3.846, 4.08, 3.846], [0.0, 4.08, 3.846], [-11.539, 4.08, 3.846], [-7.693, 4.08, 3.846], [-1.923, 2.72, 3.846], [-13.462, 2.72, 3.846], [-9.616, 2.72, 3.846], [-5.77, 2.72, 3.846], [-1.915, 1.379, 5.804], [-13.471, 1.318, 5.714], [-9.647, 1.365, 5.791], [-5.748, 1.372, 5.754], [-0.005, -0.02, 5.791], [-11.551, -0.035, 5.779], [-7.715, 0.071, 5.726], [-3.821, 0.004, 5.8], [-5.79, 2.932, 7.519], [-11.554, 3.951, 7.65], [-9.62, 2.64, 7.781], [-13.512, 2.612, 7.648], [-1.915, 2.68, 7.774], [-0.022, 4.028, 7.703], [-3.772, 4.181, 7.807], [-7.778, 4.179, 7.61], [-5.776, 1.522, 9.328], [-13.605, 0.902, 9.288], [-7.748, 3.206, 9.761], [-9.71, 1.507, 9.906], [-11.603, 5.202, 9.609], [-3.674, 0.268, 9.73], [-5.984, 4.747, 10.099], [-1.486, 1.619, 9.886], [-0.18, 5.048, 9.834], [-7.502, 0.966, 11.058], [-5.338, 2.5, 11.392], [-14.088, 2.162, 11.102], [-9.423, 4.778, 11.228], [-11.791, 3.391, 11.153], [-3.012, 4.046, 11.342], [-7.696, 2.37, 12.194], [-13.645, 4.977, 11.774], [-0.606, 3.378, 11.819], [-11.483, 1.026, 11.884], [-7.141, 4.103, 12.232], [-2.841, 1.733, 12.019], [-4.851, 5.519, 12.169], [-9.437, 2.492, 12.172], [-0.467, 4.733, 12.971], [0.05, 1.031, 13.113], [-6.729, 1.552, 13.405], [-1.734, 1.043, 13.194], [-13.197, 2.478, 13.249], [-4.422, 3.22, 13.474], [-11.049, 4.019, 13.326], [-8.914, 5.512, 13.5], [-2.247, 4.78, 13.468], [-5.484, 0.394, 13.764], [-6.77, 2.95, 14.453], [-13.196, 3.826, 14.351], [-11.076, 5.328, 14.468], [-12.906, 5.565, 14.386], [-15.056, 3.938, 14.409], [-10.714, 1.619, 14.574], [-6.337, 4.638, 14.696], [-1.853, 2.37, 14.496], [-8.584, 3.073, 14.678], [-4.042, 0.81, 14.655], [-5.904, 2.113, 15.852], [-3.652, 3.673, 15.786], [-8.191, 0.527, 15.852], [-12.546, 2.881, 15.719], [-10.361, 4.399, 15.826], [-14.656, 1.342, 15.614], [-1.474, 5.259, 15.76], [-7.798, 2.213, 16.175], [-6.097, 3.803, 16.332], [-10.158, 0.708, 16.097], [-14.534, 3.084, 15.94], [-12.388, 4.286, 16.771], [-1.072, 1.544, 15.872], [-3.363, 5.402, 16.105], [-5.501, 5.297, 17.067], [-3.306, 1.442, 17.061], [-7.777, 3.707, 17.107], [-12.148, 0.597, 17.006], [-9.977, 2.144, 17.109], [-14.3, 4.517, 16.959], [-1.089, 2.948, 16.96], [-5.108, 2.682, 18.258], [-2.912, 4.212, 18.245], [-7.32, 1.103, 18.214], [-11.771, 3.386, 18.238], [-9.564, 4.963, 18.254], [-13.93, 1.833, 18.152], [-0.744, 0.322, 18.194], [-7.313, 2.531, 19.279], [-4.753, 4.429, 18.465], [-9.616, 0.964, 19.287], [-13.9, 3.243, 19.218], [-11.416, 5.144, 18.428], [-0.361, 2.055, 18.346], [-2.564, 0.523, 18.426], [-4.759, 0.42, 19.531], [-2.552, 1.94, 19.52], [-6.948, 4.273, 19.471], [-11.422, 1.093, 19.541], [-9.163, 2.67, 19.478], [-13.604, 4.993, 19.421], [-0.383, 3.458, 19.451], [-4.347, 3.225, 20.751], [-2.148, 4.746, 20.688], [-6.56, 1.668, 20.703], [-11.004, 3.882, 20.671], [-8.771, 0.064, 20.626], [-13.246, 2.398, 20.668], [-0.0, 0.808, 20.605], [-6.169, 3.402, 20.844], [-3.958, 4.964, 20.864], [-8.864, 1.537, 21.61], [-12.811, 4.118, 20.77], [-11.068, 0.039, 21.463], [0.169, 2.25, 21.61], [-2.216, 0.723, 21.762], [-4.018, 0.857, 22.02], [-1.737, 2.424, 21.939], [-6.241, 4.747, 21.962], [-10.637, 1.69, 21.963], [-8.421, 3.235, 21.906], [-12.871, -0.029, 21.941], [-15.002, 3.985, 21.919]]}, "structure_relaxed_in_r2scan": {"lattice_angstrom": [[0.0, 5.44, 0.0], [-15.386, 0.0, 0.0], [6.946, 1.873, 37.665]], "species": ["H", "H", "V", "H", "V", "V", "V", "V", "V", "V", "H", "H", "H", "V", "V", "V", "V", "V", "V", "H", "V", "Si", "Si", "Si", "V", "V", "V", "V", "Si", "Si", "Si", "V", "Si", "Si", "V", "Si", "Si", "Si", "Si", "Si", "Si", "Si", "Si", "Si", "Si", "Si", "Si", "Si", "Si", "Si", "Si", "Si", "Si", "Si", "Si", "Si", "Si", "Si", "Si", "Si", "Si", "Si", "Si", "Si", "Si", "Si", "Si", "Si", "Si", "Si", "Si", "Si", "Si", "Si", "Si", "Si", "Si", "Si", "Si", "Si", "Si", "Si", "Si", "Si", "Si", "Si", "Si", "Si", "Si", "Si", "Si", "Si", "Si", "Si", "Si", "Si", "Si", "Si", "Si", "Si", "Si", "Si", "Si", "Si", "Si", "Si", "Si", "Si", "Si", "Si", "Si", "Si", "Si", "Si", "Si", "Si", "Si", "V", "Si", "Si", "Si", "Si", "Si", "Si", "V", "Si", "Si", "Si", "Si", "Si", "H", "V", "V", "V", "V", "V", "V", "V", "H", "V", "V", "H", "V", "V", "V", "V", "V", "H", "H", "H", "H", "V", "V", "V", "V", "V", "V", "V", "V", "V", "V", "V", "V", "V", "V", "H", "H", "H", "H", "H", "H", "H", "V", "V", "V", "V", "V", "V", "V", "V", "V", "V", "V", "V", "V", "V", "H", "H", "H", "H", "H", "H", "H", "V", "V", "V", "V", "V", "V", "V", "V", "V", "V", "V", "V", "V", "V", "H", "H", "H", "H", "H", "H", "H", "V", "V", "V", "V", "V", "V", "V"], "cartesian_positions_angstrom": [[-4.583, -0.011, -15.452], [-12.816, 4.759, -15.504], [-1.876, 2.834, -14.705], [-10.319, 0.535, -14.918], [-15.059, 4.488, -14.624], [-6.177, 5.168, -14.642], [-8.312, 3.676, -14.631], [-3.999, 1.265, -14.414], [-12.781, 0.744, -14.45], [-10.61, 2.226, -14.551], [-3.799, 3.043, -14.179], [-2.772, 0.035, -14.046], [-9.821, 3.534, -13.621], [-14.561, 2.246, -13.409], [-5.786, 2.73, -13.452], [-7.861, 1.195, -13.366], [-1.265, 0.551, -13.263], [-12.469, 3.7, -13.307], [-10.23, -0.235, -13.258], [-9.657, 1.46, -13.294], [-3.519, 4.339, -12.923], [-1.235, 3.236, -12.495], [-14.194, -0.036, -12.524], [-5.446, 0.476, -12.405], [-3.385, 1.818, -11.717], [-7.452, 4.25, -12.309], [-12.083, 1.356, -11.881], [-9.683, 2.656, -12.02], [-7.292, 2.155, -11.195], [-13.797, 3.231, -11.171], [-11.399, 4.176, -11.22], [-15.633, 1.476, -11.082], [-1.899, 5.053, -11.012], [-5.256, 3.509, -11.246], [-4.112, -0.21, -10.156], [-9.003, 5.629, -11.145], [-15.11, 4.792, -9.866], [-10.101, 1.692, -9.767], [-2.39, 1.381, -9.499], [-6.763, -0.425, -9.946], [-13.699, 1.376, -9.537], [-11.77, 0.082, -9.403], [-3.866, 4.241, -7.828], [-5.462, 1.69, -9.647], [-5.686, 2.772, -7.578], [-7.584, 4.126, -7.82], [-15.431, 4.0, -7.673], [-9.575, 2.809, -7.76], [-2.023, 2.744, -7.623], [-11.568, 4.077, -7.576], [-13.489, 2.696, -7.596], [-13.472, 1.32, -5.723], [-9.582, 1.401, -5.819], [-5.756, 1.332, -5.745], [-1.952, 1.354, -5.743], [-11.515, 0.039, -5.72], [-7.682, -0.008, -5.823], [-3.84, -0.026, -5.78], [-0.027, -0.005, -5.789], [-11.539, 4.08, -3.846], [-7.693, 4.08, -3.846], [-3.846, 4.08, -3.846], [0.0, 4.08, -3.846], [-9.616, 2.72, -3.846], [-5.77, 2.72, -3.846], [-1.923, 2.72, -3.846], [-13.462, 2.72, -3.846], [-9.616, 1.36, -1.923], [-5.77, 1.36, -1.923], [-1.923, 1.36, -1.923], [-13.462, 1.36, -1.923], [-7.693, 0.0, -1.923], [-3.846, 0.0, -1.923], [0.0, 0.0, -1.923], [-11.539, 0.0, -1.923], [-7.693, 4.08, 0.0], [-3.846, 4.08, 0.0], [0.0, 4.08, 0.0], [-11.539, 4.08, 0.0], [-5.77, 2.72, 0.0], [-1.923, 2.72, 0.0], [-13.462, 2.72, 0.0], [-9.616, 2.72, 0.0], [-5.77, 1.36, 1.923], [-1.923, 1.36, 1.923], [-13.462, 1.36, 1.923], [-9.616, 1.36, 1.923], [-3.846, 0.0, 1.923], [0.0, 0.0, 1.923], [-11.539, 0.0, 1.923], [-7.693, 0.0, 1.923], [-3.846, 4.08, 3.846], [0.0, 4.08, 3.846], [-11.539, 4.08, 3.846], [-7.693, 4.08, 3.846], [-1.923, 2.72, 3.846], [-13.462, 2.72, 3.846], [-9.616, 2.72, 3.846], [-5.77, 2.72, 3.846], [-1.918, 1.36, 5.795], [-13.468, 1.31, 5.716], [-9.645, 1.356, 5.798], [-5.73, 1.368, 5.766], [-0.005, -0.031, 5.789], [-11.55, -0.047, 5.786], [-7.704, 0.069, 5.736], [-3.81, -0.012, 5.8], [-5.787, 2.93, 7.541], [-11.56, 3.954, 7.678], [-9.632, 2.638, 7.78], [-13.519, 2.588, 7.66], [-1.911, 2.643, 7.778], [-0.024, 4.01, 7.703], [-3.746, 4.162, 7.808], [-7.779, 4.156, 7.606], [-5.768, 1.492, 9.343], [-13.684, 0.808, 9.276], [-7.75, 3.192, 9.771], [-9.724, 1.481, 9.908], [-11.638, 5.144, 9.68], [-3.674, 0.284, 9.717], [-5.984, 4.724, 10.121], [-1.431, 1.632, 9.906], [-0.25, 4.973, 9.861], [-7.524, 0.93, 11.054], [-5.349, 2.487, 11.41], [-14.084, 2.125, 11.092], [-9.403, 4.7, 11.205], [-11.792, 3.277, 11.158], [-3.049, 3.999, 11.356], [-7.651, 2.328, 12.184], [-13.629, 4.948, 11.694], [-0.611, 3.335, 11.794], [-11.383, 0.975, 11.904], [-7.124, 4.046, 12.26], [-2.841, 1.678, 12.052], [-4.84, 5.506, 12.182], [-9.382, 2.457, 12.193], [-0.5, 4.673, 12.966], [0.072, 0.949, 13.079], [-6.714, 1.488, 13.42], [-1.722, 0.964, 13.223], [-13.183, 2.436, 13.225], [-4.423, 3.121, 13.488], [-11.005, 3.975, 13.303], [-8.887, 5.447, 13.488], [-2.27, 4.692, 13.467], [-5.471, 0.327, 13.778], [-6.737, 2.885, 14.473], [-13.229, 3.789, 14.323], [-11.085, 5.289, 14.457], [-12.885, 5.512, 14.384], [-15.04, 3.882, 14.376], [-10.665, 1.561, 14.546], [-6.311, 4.579, 14.738], [-1.846, 2.279, 14.489], [-8.551, 3.004, 14.709], [-4.02, 0.716, 14.679], [-5.903, 2.013, 15.864], [-3.669, 3.605, 15.765], [-8.174, 0.437, 15.842], [-12.496, 2.847, 15.671], [-10.336, 4.345, 15.806], [-14.613, 1.304, 15.586], [-1.438, 5.199, 15.696], [-7.829, 2.089, 16.369], [-5.949, 3.63, 16.576], [-10.091, 0.65, 16.099], [-14.663, 3.032, 16.031], [-12.374, 4.292, 16.682], [-1.044, 1.472, 15.939], [-3.251, 5.272, 16.245], [-5.529, 5.271, 17.085], [-3.29, 1.419, 17.04], [-7.793, 3.671, 17.148], [-12.123, 0.591, 16.976], [-9.966, 2.097, 17.101], [-14.26, 4.508, 16.929], [-1.055, 2.945, 16.922], [-5.169, 2.713, 18.209], [-2.907, 4.262, 18.128], [-7.411, 1.098, 18.231], [-11.776, 3.39, 18.181], [-9.633, 4.938, 18.246], [-13.916, 1.893, 18.094], [-0.705, 0.369, 18.115], [-7.334, 2.686, 19.026], [-4.719, 4.402, 18.579], [-9.479, 1.144, 18.874], [-13.833, 3.385, 19.041], [-11.58, 5.125, 18.57], [-0.372, 2.083, 18.441], [-2.533, 0.508, 18.578], [-4.802, 0.519, 19.447], [-2.549, 2.086, 19.416], [-7.024, 4.38, 19.49], [-11.401, 1.179, 19.512], [-9.21, 2.757, 19.532], [-13.564, 5.113, 19.38], [-0.344, 3.582, 19.396], [-4.398, 3.394, 20.614], [-2.15, 4.929, 20.566], [-6.646, 1.815, 20.628], [-11.05, 4.004, 20.657], [-8.865, 0.181, 20.623], [-13.228, 2.514, 20.58], [0.012, 0.967, 20.537], [-6.209, 3.501, 20.899], [-3.956, 5.098, 20.826], [-8.713, 1.767, 21.379], [-12.894, 4.23, 20.819], [-10.971, 0.223, 21.31], [0.115, 2.467, 21.468], [-2.216, 0.942, 21.583], [-4.049, 1.066, 21.873], [-1.764, 2.647, 21.841], [-6.259, 4.932, 21.921], [-10.611, 1.845, 21.926], [-8.449, 3.436, 21.912], [-12.842, 0.158, 21.902], [-14.997, 4.181, 21.848]]}}, {"contact_face": "(110)", "contact_strains_percent": [5.3, -2.9], "area_angstrom2": 83.7, "formula": "H35Si102V78", "electron_barrier_eV": 0.44, "hole_barrier_eV": 0.68, "interface_energy_J_per_m2": 0.66, "depth_of_the_deepest_atom_whose_bonding_differs_from_the_bulks_angstrom": 3.8, "k_mesh": [4, 4, 1], "largest_force_eV_per_angstrom": 0.052, "relaxation_settled": true, "thickest_mixed_layer_angstrom": 2.8, "contact_atoms": 113, "contact_atoms_over_3.6_angstrom_from_the_semiconductors": 63, "structure_from_the_learned_potential": {"lattice_angstrom": [[7.693, 5.44, 0.0], [-7.693, 5.44, 0.0], [-6.052, 0.056, 36.901]], "species": ["V", "V", "V", "V", "V", "H", "V", "H", "V", "H", "H", "H", "H", "H", "V", "V", "V", "V", "V", "V", "V", "Si", "Si", "V", "V", "V", "V", "V", "Si", "Si", "Si", "Si", "Si", "Si", "V", "V", "Si", "Si", "Si", "Si", "Si", "Si", "Si", "Si", "Si", "Si", "Si", "Si", "Si", "Si", "Si", "Si", "Si", "Si", "Si", "Si", "Si", "Si", "Si", "Si", "Si", "Si", "Si", "Si", "Si", "Si", "Si", "Si", "Si", "Si", "Si", "Si", "Si", "Si", "Si", "Si", "Si", "Si", "Si", "Si", "Si", "Si", "Si", "Si", "Si", "Si", "Si", "Si", "Si", "Si", "Si", "Si", "Si", "Si", "Si", "Si", "Si", "Si", "Si", "Si", "Si", "Si", "Si", "Si", "Si", "Si", "Si", "Si", "Si", "Si", "Si", "Si", "Si", "Si", "Si", "Si", "Si", "Si", "Si", "V", "Si", "Si", "Si", "Si", "Si", "V", "Si", "Si", "Si", "Si", "V", "V", "V", "V", "V", "V", "Si", "Si", "H", "V", "H", "V", "V", "V", "V", "V", "V", "H", "H", "H", "H", "V", "V", "V", "V", "V", "V", "V", "H", "H", "H", "H", "H", "H", "H", "V", "V", "V", "V", "V", "V", "V", "H", "V", "V", "V", "V", "V", "V", "V", "H", "H", "H", "H", "H", "H", "H", "V", "V", "V", "V", "V", "V", "V", "V", "V", "V", "V", "V", "V", "V", "H", "H", "H", "H", "H", "H", "H", "V", "V", "V", "V", "V", "V", "V"], "cartesian_positions_angstrom": [[-0.069, 0.261, -15.154], [-1.109, 2.572, -14.98], [-2.266, 4.852, -14.88], [2.199, 6.245, -14.879], [-3.378, 7.084, -14.806], [-6.404, 4.682, -15.769], [3.376, 4.044, -14.763], [2.331, 7.787, -15.739], [1.007, 8.647, -14.839], [-2.683, 8.744, -14.937], [3.99, 5.93, -14.723], [-1.564, 6.708, -14.585], [-0.49, 4.507, -14.548], [0.252, 2.318, -13.811], [4.113, 7.835, -13.879], [-1.407, 8.691, -13.682], [1.919, 1.615, -13.647], [0.966, 3.987, -13.612], [-4.854, 4.663, -13.683], [5.379, 5.596, -13.626], [-0.241, 6.269, -13.412], [0.277, 10.497, -12.97], [1.893, 7.519, -12.848], [-2.146, 3.899, -12.641], [3.923, 3.255, -12.354], [-3.193, 6.072, -12.305], [-0.72, 1.856, -12.293], [2.734, 5.37, -12.13], [4.594, 7.101, -11.632], [-1.387, 7.582, -11.513], [6.014, 4.543, -11.486], [-0.136, 4.49, -11.436], [1.682, 2.909, -11.43], [-4.345, 3.794, -11.414], [-5.731, 5.867, -11.358], [0.744, 8.851, -11.341], [1.793, 6.938, -9.852], [3.914, 5.31, -9.909], [0.09, 10.764, -9.723], [-3.929, 5.496, -9.638], [-1.802, 1.295, -9.666], [-1.956, 6.714, -9.465], [0.013, 5.49, -9.364], [1.858, 1.557, -9.368], [1.964, 8.089, -7.775], [3.843, 4.17, -7.775], [0.051, 9.477, -7.734], [-3.858, 4.056, -7.754], [-1.921, 2.703, -7.747], [-1.952, 8.227, -7.69], [-0.023, 4.066, -7.565], [1.937, 2.828, -7.494], [1.934, 6.809, -5.786], [-1.944, 6.83, -5.777], [-1.915, 1.36, -5.792], [1.941, 1.313, -5.717], [-3.828, 5.41, -5.796], [0.003, -0.023, -5.798], [-0.016, 5.484, -5.719], [3.85, 5.455, -5.789], [-3.846, 4.08, -3.846], [0.0, 9.519, -3.846], [0.0, 4.08, -3.846], [3.846, 4.08, -3.846], [-1.923, 8.159, -3.846], [1.923, 2.72, -3.846], [1.923, 8.159, -3.846], [-1.923, 2.72, -3.846], [-1.923, 6.8, -1.923], [1.923, 1.36, -1.923], [1.923, 6.8, -1.923], [-1.923, 1.36, -1.923], [-7.693, 5.44, -1.923], [3.846, 5.44, -1.923], [-3.846, 5.44, -1.923], [0.0, 5.44, -1.923], [0.0, 9.519, 0.0], [3.846, 4.08, 0.0], [-3.846, 4.08, 0.0], [0.0, 4.08, 0.0], [1.923, 2.72, 0.0], [-1.923, 2.72, 0.0], [-1.923, 8.159, 0.0], [1.923, 8.159, 0.0], [1.923, 1.36, 1.923], [-1.923, 1.36, 1.923], [-1.923, 6.8, 1.923], [1.923, 6.8, 1.923], [3.846, 5.44, 1.923], [0.0, 5.44, 1.923], [-7.693, 5.44, 1.923], [-3.846, 5.44, 1.923], [3.846, 4.08, 3.846], [0.0, 4.08, 3.846], [0.0, 9.519, 3.846], [-3.846, 4.08, 3.846], [-1.923, 2.72, 3.846], [1.923, 8.159, 3.846], [1.923, 2.72, 3.846], [-1.923, 8.159, 3.846], [-1.926, 1.396, 5.815], [1.932, 6.794, 5.743], [1.912, 1.34, 5.794], [-1.926, 6.78, 5.754], [-0.001, 5.436, 5.763], [-3.827, 5.425, 5.811], [3.843, 5.457, 5.745], [-0.029, 0.026, 5.734], [1.964, 8.278, 7.562], [3.744, 4.023, 7.595], [-1.996, 8.171, 7.638], [-0.036, 9.482, 7.579], [-3.738, 4.09, 7.776], [1.797, 2.68, 7.761], [-0.034, 4.18, 7.769], [-1.846, 2.635, 7.858], [1.931, 7.017, 9.47], [3.618, 5.312, 9.528], [-0.09, 5.821, 9.52], [0.118, 2.115, 9.669], [-2.19, 7.187, 9.726], [5.588, 6.645, 9.983], [0.27, 10.521, 9.608], [-3.601, 5.188, 9.893], [2.31, 2.909, 10.264], [2.104, 9.114, 10.977], [-5.768, 6.113, 10.926], [0.393, 4.036, 11.166], [5.218, 4.256, 11.121], [3.609, 7.101, 11.306], [-1.515, 5.544, 11.442], [-3.654, 7.386, 11.727], [-1.85, 2.867, 11.926], [2.848, 4.584, 11.879], [7.111, 5.648, 11.815], [1.102, 6.602, 11.861], [0.241, 8.867, 12.477], [-3.606, 4.771, 12.243], [-0.669, 1.765, 12.776], [1.166, 2.16, 12.806], [-2.615, 7.446, 13.149], [-5.73, 5.144, 13.245], [-0.965, 6.8, 13.33], [4.628, 5.947, 13.275], [3.171, 8.244, 13.368], [0.1, 4.495, 13.465], [-2.093, 9.106, 13.402], [3.109, 5.072, 13.557], [0.873, 0.884, 14.058], [1.215, 3.281, 14.201], [0.203, 6.139, 14.442], [-3.734, 6.674, 14.317], [-1.534, 2.091, 14.419], [-0.382, 10.49, 14.515], [2.999, 3.532, 14.426], [-2.668, 4.33, 14.474], [1.925, 5.932, 14.563], [0.629, 8.184, 14.76], [-5.053, 5.658, 14.807], [-0.933, 4.083, 14.899], [2.346, 7.79, 14.864], [-2.426, 6.251, 15.476], [4.213, 3.458, 15.702], [-0.179, 1.946, 15.628], [3.207, 5.718, 15.752], [-0.705, 5.808, 15.905], [-5.146, 4.248, 15.834], [-1.824, 8.159, 15.826], [1.526, 1.229, 15.743], [4.891, 5.129, 15.782], [0.495, 3.552, 15.869], [3.792, 7.443, 15.838], [0.076, 0.24, 16.111], [2.122, 5.07, 17.029], [-2.332, 3.532, 17.028], [0.97, 7.404, 17.123], [-3.475, 5.822, 16.97], [-0.153, 9.696, 17.089], [3.162, 2.703, 16.964], [-1.195, 1.235, 16.983], [2.747, 7.134, 17.345], [-1.744, 5.46, 17.366], [1.589, 9.342, 17.326], [-2.848, 7.615, 17.238], [0.129, 0.869, 18.14], [3.486, 4.875, 18.141], [-0.566, 3.225, 17.337], [-0.299, 4.964, 18.288], [-4.707, 3.445, 18.317], [-1.435, 7.301, 18.278], [-5.832, 5.749, 18.309], [5.177, 4.245, 18.257], [0.822, 2.642, 18.306], [4.136, 6.597, 18.328], [2.435, 4.19, 19.476], [-1.987, 2.675, 19.553], [1.297, 6.585, 19.482], [-3.123, 4.944, 19.53], [0.168, 8.91, 19.512], [-4.216, 7.26, 19.512], [-0.896, 0.36, 19.556], [3.085, 6.459, 19.818], [-1.367, 4.603, 19.726], [1.608, 8.446, 20.482], [-2.491, 6.721, 19.61], [-6.856, 5.304, 19.786], [4.125, 3.535, 19.512], [-0.218, 2.308, 19.793], [0.001, 4.11, 20.735], [-4.35, 2.586, 20.799], [-1.103, 6.437, 20.705], [-5.486, 4.871, 20.855], [-2.236, 8.811, 20.717], [1.113, 1.748, 20.856], [4.406, 5.712, 20.8]]}, "structure_relaxed_in_r2scan": {"lattice_angstrom": [[7.693, 5.44, 0.0], [-7.693, 5.44, 0.0], [-5.883, 0.06, 36.927]], "species": ["V", "V", "V", "V", "V", "H", "V", "H", "V", "H", "H", "H", "H", "H", "V", "V", "V", "V", "V", "V", "V", "Si", "Si", "V", "V", "V", "V", "V", "Si", "Si", "Si", "Si", "Si", "Si", "V", "V", "Si", "Si", "Si", "Si", "Si", "Si", "Si", "Si", "Si", "Si", "Si", "Si", "Si", "Si", "Si", "Si", "Si", "Si", "Si", "Si", "Si", "Si", "Si", "Si", "Si", "Si", "Si", "Si", "Si", "Si", "Si", "Si", "Si", "Si", "Si", "Si", "Si", "Si", "Si", "Si", "Si", "Si", "Si", "Si", "Si", "Si", "Si", "Si", "Si", "Si", "Si", "Si", "Si", "Si", "Si", "Si", "Si", "Si", "Si", "Si", "Si", "Si", "Si", "Si", "Si", "Si", "Si", "Si", "Si", "Si", "Si", "Si", "Si", "Si", "Si", "Si", "Si", "Si", "Si", "Si", "Si", "Si", "Si", "V", "Si", "Si", "Si", "Si", "Si", "V", "Si", "Si", "Si", "Si", "V", "V", "V", "V", "V", "V", "Si", "Si", "H", "V", "H", "V", "V", "V", "V", "V", "V", "H", "H", "H", "H", "V", "V", "V", "V", "V", "V", "V", "H", "H", "H", "H", "H", "H", "H", "V", "V", "V", "V", "V", "V", "V", "H", "V", "V", "V", "V", "V", "V", "V", "H", "H", "H", "H", "H", "H", "H", "V", "V", "V", "V", "V", "V", "V", "V", "V", "V", "V", "V", "V", "V", "H", "H", "H", "H", "H", "H", "H", "V", "V", "V", "V", "V", "V", "V"], "cartesian_positions_angstrom": [[-0.084, 0.292, -15.115], [-1.15, 2.599, -15.013], [-2.315, 4.866, -14.951], [2.157, 6.277, -14.903], [-3.398, 7.12, -14.811], [-6.488, 4.693, -15.836], [3.354, 4.048, -14.768], [2.235, 7.782, -15.802], [0.978, 8.684, -14.882], [-2.702, 8.783, -14.835], [3.937, 5.924, -14.648], [-1.619, 6.671, -14.573], [-0.57, 4.477, -14.466], [0.279, 2.308, -13.923], [4.057, 7.841, -13.865], [-1.39, 8.688, -13.651], [1.935, 1.641, -13.615], [0.976, 4.004, -13.617], [-4.866, 4.71, -13.65], [5.395, 5.613, -13.606], [-0.268, 6.267, -13.442], [0.307, 10.483, -12.958], [1.847, 7.574, -12.894], [-2.116, 3.914, -12.737], [3.929, 3.324, -12.32], [-3.153, 6.106, -12.264], [-0.633, 1.897, -12.348], [2.737, 5.414, -12.165], [4.68, 7.115, -11.617], [-1.297, 7.566, -11.468], [6.092, 4.501, -11.458], [-0.148, 4.506, -11.466], [1.662, 2.913, -11.436], [-4.29, 3.752, -11.437], [-5.664, 5.863, -11.363], [0.811, 8.858, -11.251], [1.782, 6.918, -9.788], [3.844, 5.329, -9.901], [0.126, 10.775, -9.724], [-3.897, 5.47, -9.646], [-1.812, 1.244, -9.629], [-1.943, 6.683, -9.448], [0.025, 5.446, -9.365], [1.895, 1.568, -9.37], [1.959, 8.096, -7.744], [3.831, 4.174, -7.779], [0.05, 9.486, -7.73], [-3.861, 4.058, -7.743], [-1.942, 2.686, -7.732], [-1.956, 8.233, -7.703], [-0.033, 4.03, -7.564], [1.945, 2.817, -7.474], [1.93, 6.801, -5.778], [-1.943, 6.836, -5.786], [-1.928, 1.357, -5.782], [1.938, 1.3, -5.71], [-3.822, 5.413, -5.795], [-0.008, -0.02, -5.794], [-0.021, 5.475, -5.73], [3.847, 5.448, -5.785], [-3.846, 4.08, -3.846], [0.0, 9.519, -3.846], [0.0, 4.08, -3.846], [3.846, 4.08, -3.846], [-1.923, 8.159, -3.846], [1.923, 2.72, -3.846], [1.923, 8.159, -3.846], [-1.923, 2.72, -3.846], [-1.923, 6.8, -1.923], [1.923, 1.36, -1.923], [1.923, 6.8, -1.923], [-1.923, 1.36, -1.923], [-7.693, 5.44, -1.923], [3.846, 5.44, -1.923], [-3.846, 5.44, -1.923], [0.0, 5.44, -1.923], [0.0, 9.519, 0.0], [3.846, 4.08, 0.0], [-3.846, 4.08, 0.0], [0.0, 4.08, 0.0], [1.923, 2.72, 0.0], [-1.923, 2.72, 0.0], [-1.923, 8.159, 0.0], [1.923, 8.159, 0.0], [1.923, 1.36, 1.923], [-1.923, 1.36, 1.923], [-1.923, 6.8, 1.923], [1.923, 6.8, 1.923], [3.846, 5.44, 1.923], [0.0, 5.44, 1.923], [-7.693, 5.44, 1.923], [-3.846, 5.44, 1.923], [3.846, 4.08, 3.846], [0.0, 4.08, 3.846], [0.0, 9.519, 3.846], [-3.846, 4.08, 3.846], [-1.923, 2.72, 3.846], [1.923, 8.159, 3.846], [1.923, 2.72, 3.846], [-1.923, 8.159, 3.846], [-1.928, 1.398, 5.81], [1.936, 6.797, 5.75], [1.916, 1.353, 5.792], [-1.929, 6.786, 5.759], [-0.005, 5.444, 5.759], [-3.829, 5.424, 5.812], [3.845, 5.453, 5.748], [-0.026, 0.037, 5.728], [1.942, 8.269, 7.58], [3.74, 4.035, 7.607], [-1.993, 8.178, 7.652], [-0.036, 9.508, 7.579], [-3.762, 4.088, 7.786], [1.797, 2.673, 7.762], [-0.055, 4.173, 7.75], [-1.871, 2.617, 7.858], [1.901, 7.02, 9.513], [3.623, 5.339, 9.549], [-0.105, 5.813, 9.508], [0.153, 2.11, 9.688], [-2.169, 7.277, 9.799], [5.579, 6.671, 10.01], [0.292, 10.5, 9.633], [-3.543, 5.032, 9.99], [2.334, 2.914, 10.283], [2.086, 9.136, 11.079], [-5.781, 6.138, 10.938], [0.385, 4.018, 11.172], [5.216, 4.23, 11.142], [3.546, 7.095, 11.352], [-1.525, 5.586, 11.416], [-3.647, 7.346, 11.741], [-1.922, 2.918, 11.927], [2.833, 4.6, 11.941], [7.087, 5.671, 11.836], [1.08, 6.604, 11.96], [0.136, 8.875, 12.481], [-3.563, 4.847, 12.391], [-0.764, 1.799, 12.798], [1.06, 2.154, 12.85], [-2.689, 7.514, 13.195], [-5.758, 5.134, 13.248], [-1.066, 6.796, 13.379], [4.59, 5.986, 13.298], [3.169, 8.268, 13.42], [0.054, 4.492, 13.464], [-2.143, 9.147, 13.475], [3.12, 5.047, 13.625], [0.848, 0.877, 14.093], [1.181, 3.286, 14.22], [0.181, 6.108, 14.374], [-3.712, 6.68, 14.393], [-1.538, 2.081, 14.475], [-0.403, 10.507, 14.545], [2.952, 3.523, 14.474], [-2.661, 4.334, 14.562], [1.893, 5.924, 14.577], [0.632, 8.226, 14.749], [-5.059, 5.652, 14.823], [-0.957, 4.067, 14.976], [2.32, 7.741, 14.936], [-2.368, 6.307, 15.491], [4.25, 3.424, 15.672], [-0.173, 1.938, 15.684], [3.2, 5.754, 15.766], [-0.677, 5.808, 15.918], [-5.126, 4.255, 15.88], [-1.789, 8.164, 15.879], [1.538, 1.217, 15.771], [4.873, 5.125, 15.842], [0.498, 3.557, 15.872], [3.794, 7.451, 15.876], [0.083, 0.224, 16.157], [2.144, 5.056, 17.046], [-2.299, 3.547, 17.054], [1.009, 7.388, 17.091], [-3.44, 5.835, 16.998], [-0.136, 9.668, 17.101], [3.178, 2.702, 16.976], [-1.175, 1.231, 17.035], [2.77, 7.213, 17.477], [-1.729, 5.452, 17.449], [1.592, 9.372, 17.439], [-2.845, 7.657, 17.384], [0.199, 0.91, 18.148], [3.556, 4.876, 18.113], [-0.554, 3.249, 17.43], [-0.253, 4.962, 18.33], [-4.669, 3.457, 18.358], [-1.38, 7.281, 18.328], [-5.786, 5.747, 18.34], [5.229, 4.235, 18.302], [0.864, 2.651, 18.331], [4.179, 6.596, 18.368], [2.491, 4.19, 19.469], [-1.904, 2.692, 19.562], [1.385, 6.579, 19.506], [-3.048, 4.949, 19.542], [0.26, 8.897, 19.514], [-4.142, 7.244, 19.489], [-0.835, 0.364, 19.555], [3.172, 6.528, 19.904], [-1.31, 4.583, 19.821], [1.748, 8.41, 20.391], [-2.432, 6.693, 19.705], [-6.82, 5.286, 19.861], [4.179, 3.517, 19.55], [-0.152, 2.347, 19.874], [0.097, 4.119, 20.784], [-4.226, 2.628, 20.863], [-0.999, 6.45, 20.755], [-5.401, 4.893, 20.877], [-2.145, 8.826, 20.754], [1.2, 1.766, 20.873], [4.503, 5.741, 20.832]]}}, {"contact_face": "(111)", "contact_strains_percent": [5.2, -3.6], "area_angstrom2": 41.8, "formula": "H19Si50V46", "electron_barrier_eV": 0.51, "hole_barrier_eV": 0.61, "interface_energy_J_per_m2": 0.67, "rough_electron_barriers_at_the_semiconductors_upper_and_lower_faces_from_the_field_in_its_middle_eV": [0.14, 0.88], "depth_of_the_deepest_atom_whose_bonding_differs_from_the_bulks_angstrom": 6.0, "k_mesh": [4, 4, 1], "largest_force_eV_per_angstrom": 0.099, "relaxation_settled": true, "thickest_mixed_layer_angstrom": 1.9, "contact_atoms": 65, "contact_atoms_over_3.6_angstrom_from_the_semiconductors": 45, "structure_from_the_learned_potential": {"lattice_angstrom": [[3.846, 5.44, 0.0], [-3.846, 5.44, 0.0], [-1.754, 0.661, 37.959]], "species": ["H", "H", "V", "V", "V", "H", "V", "V", "V", "H", "H", "H", "V", "V", "V", "V", "V", "V", "Si", "Si", "Si", "Si", "Si", "Si", "V", "V", "Si", "Si", "Si", "Si", "Si", "Si", "Si", "Si", "Si", "Si", "Si", "Si", "Si", "Si", "Si", "Si", "Si", "Si", "Si", "Si", "Si", "Si", "Si", "Si", "Si", "Si", "Si", "Si", "Si", "Si", "Si", "Si", "Si", "Si", "Si", "Si", "Si", "Si", "Si", "Si", "V", "V", "Si", "Si", "Si", "Si", "V", "V", "V", "V", "V", "V", "H", "V", "V", "V", "V", "V", "V", "H", "H", "H", "H", "H", "H", "V", "V", "V", "V", "V", "V", "H", "H", "H", "V", "V", "V", "V", "V", "V", "H", "H", "H", "V", "V", "V", "V", "V", "V"], "cartesian_positions_angstrom": [[2.427, 3.005, -14.418], [1.62, 8.113, -14.402], [3.761, 4.192, -14.091], [1.681, 1.359, -14.089], [2.95, 6.835, -14.085], [0.093, 2.866, -14.043], [-1.396, 4.254, -14.047], [1.17, 4.289, -14.079], [0.44, 6.808, -14.021], [3.549, 5.56, -13.045], [0.167, 8.308, -12.95], [-0.944, 6.787, -12.85], [0.174, 2.861, -12.088], [2.129, 5.487, -11.977], [0.891, 0.146, -11.778], [1.468, 8.23, -11.768], [2.672, 2.767, -11.772], [-0.418, 5.436, -11.889], [3.666, 4.223, -10.069], [-0.582, 1.52, -10.196], [1.114, 4.069, -10.203], [-1.484, 4.179, -10.085], [0.826, 6.554, -10.085], [-1.731, 6.634, -9.925], [-0.202, 5.194, -8.37], [1.79, 7.92, -8.373], [-0.122, 9.473, -7.747], [-1.287, 7.465, -7.679], [0.339, 2.799, -8.192], [-1.9, 6.69, -5.602], [1.95, 6.957, -5.985], [-3.892, 5.428, -5.8], [0.061, 5.426, -5.775], [-1.689, 4.073, -6.716], [0.0, 9.519, -3.846], [0.0, 4.08, -3.846], [1.923, 2.72, -3.846], [-1.923, 2.72, -3.846], [-1.923, 6.8, -1.923], [1.923, 6.8, -1.923], [-3.846, 5.44, -1.923], [0.0, 5.44, -1.923], [0.0, 9.519, 0.0], [0.0, 4.08, 0.0], [-1.923, 8.159, 0.0], [-1.923, 2.72, 0.0], [-1.923, 6.8, 1.923], [1.923, 6.8, 1.923], [-3.846, 5.44, 1.923], [0.0, 5.44, 1.923], [0.0, 9.519, 3.846], [0.0, 4.08, 3.846], [-1.923, 8.159, 3.846], [-1.923, 2.72, 3.846], [-1.913, 6.807, 5.768], [1.907, 6.782, 5.765], [-3.84, 5.457, 5.766], [-0.014, 5.423, 5.772], [-0.011, 4.034, 7.681], [1.936, 2.734, 7.684], [1.896, 8.149, 7.684], [-0.0, 9.54, 7.691], [-1.89, 6.827, 9.607], [-0.006, 5.347, 9.619], [1.888, 6.843, 9.655], [-3.853, 5.434, 9.656], [1.881, 4.951, 11.492], [-0.061, 2.029, 11.496], [-1.452, 7.761, 11.739], [-0.561, 4.639, 11.824], [1.308, 7.483, 11.861], [-3.319, 4.873, 11.874], [0.868, 3.364, 13.484], [2.896, 6.253, 13.501], [-2.214, 6.199, 13.565], [-0.341, 8.846, 13.584], [0.243, 6.17, 13.589], [-1.663, 3.462, 13.607], [2.122, 4.638, 13.807], [-0.096, 2.012, 15.618], [-0.566, 4.904, 15.628], [-1.389, 7.44, 15.642], [1.185, 7.434, 15.639], [1.979, 4.913, 15.632], [-3.149, 4.924, 15.637], [-0.275, 8.85, 15.564], [-1.646, 3.475, 15.59], [1.049, 3.386, 15.751], [1.135, 7.662, 17.57], [-0.158, 2.234, 17.573], [-1.428, 7.661, 17.599], [-0.233, 8.996, 17.697], [-1.52, 3.554, 17.697], [1.045, 3.551, 17.697], [-2.293, 6.082, 17.713], [0.277, 6.082, 17.72], [2.835, 6.093, 17.715], [0.242, 6.253, 19.737], [2.794, 6.263, 19.736], [-2.336, 6.263, 19.754], [-1.19, 7.623, 19.734], [1.375, 7.63, 19.753], [0.088, 2.189, 19.745], [-3.263, 4.729, 19.757], [-0.697, 4.726, 19.77], [1.867, 4.728, 19.767], [-0.762, 4.918, 21.805], [1.948, 4.795, 21.92], [-3.204, 4.826, 21.876], [-2.163, 6.286, 21.802], [0.406, 6.271, 21.806], [2.97, 6.26, 21.808], [-0.401, 8.808, 21.785], [-1.685, 3.374, 21.802], [0.892, 3.352, 21.789]]}, "structure_relaxed_in_r2scan": {"lattice_angstrom": [[3.846, 5.44, 0.0], [-3.846, 5.44, 0.0], [-1.744, 0.648, 37.898]], "species": ["H", "H", "V", "V", "V", "H", "V", "V", "V", "H", "H", "H", "V", "V", "V", "V", "V", "V", "Si", "Si", "Si", "Si", "Si", "Si", "V", "V", "Si", "Si", "Si", "Si", "Si", "Si", "Si", "Si", "Si", "Si", "Si", "Si", "Si", "Si", "Si", "Si", "Si", "Si", "Si", "Si", "Si", "Si", "Si", "Si", "Si", "Si", "Si", "Si", "Si", "Si", "Si", "Si", "Si", "Si", "Si", "Si", "Si", "Si", "Si", "Si", "V", "V", "Si", "Si", "Si", "Si", "V", "V", "V", "V", "V", "V", "H", "V", "V", "V", "V", "V", "V", "H", "H", "H", "H", "H", "H", "V", "V", "V", "V", "V", "V", "H", "H", "H", "V", "V", "V", "V", "V", "V", "H", "H", "H", "V", "V", "V", "V", "V", "V"], "cartesian_positions_angstrom": [[2.442, 3.006, -14.362], [1.615, 8.15, -14.376], [3.767, 4.224, -14.105], [1.658, 1.378, -14.082], [2.949, 6.865, -14.078], [0.07, 2.911, -14.057], [-1.382, 4.282, -14.04], [1.18, 4.299, -14.055], [0.435, 6.836, -14.036], [3.547, 5.585, -13.059], [0.157, 8.334, -12.975], [-0.953, 6.787, -12.863], [0.16, 2.88, -12.06], [2.135, 5.538, -11.972], [0.875, 0.126, -11.788], [1.453, 8.229, -11.796], [2.662, 2.774, -11.794], [-0.4, 5.488, -11.869], [3.68, 4.185, -10.07], [-0.598, 1.504, -10.184], [1.146, 4.115, -10.2], [-1.414, 4.115, -10.115], [0.824, 6.606, -10.059], [-1.773, 6.642, -9.929], [-0.214, 5.181, -8.381], [1.793, 7.953, -8.33], [-0.194, 9.45, -7.744], [-1.318, 7.402, -7.69], [0.306, 2.799, -8.175], [-1.926, 6.649, -5.584], [1.958, 6.963, -5.971], [-3.922, 5.415, -5.798], [0.074, 5.441, -5.769], [-1.759, 4.131, -6.703], [0.0, 9.519, -3.846], [0.0, 4.08, -3.846], [1.923, 2.72, -3.846], [-1.923, 2.72, -3.846], [-1.923, 6.8, -1.923], [1.923, 6.8, -1.923], [-3.846, 5.44, -1.923], [0.0, 5.44, -1.923], [0.0, 9.519, 0.0], [0.0, 4.08, 0.0], [-1.923, 8.159, 0.0], [-1.923, 2.72, 0.0], [-1.923, 6.8, 1.923], [1.923, 6.8, 1.923], [-3.846, 5.44, 1.923], [0.0, 5.44, 1.923], [0.0, 9.519, 3.846], [0.0, 4.08, 3.846], [-1.923, 8.159, 3.846], [-1.923, 2.72, 3.846], [-1.907, 6.828, 5.78], [1.903, 6.777, 5.767], [-3.83, 5.462, 5.768], [-0.022, 5.415, 5.78], [-0.03, 4.028, 7.697], [1.952, 2.776, 7.694], [1.885, 8.116, 7.696], [0.031, 9.569, 7.703], [-1.86, 6.926, 9.634], [-0.077, 5.315, 9.642], [1.854, 6.784, 9.667], [-3.82, 5.477, 9.672], [1.876, 4.952, 11.549], [-0.01, 1.987, 11.518], [-1.386, 7.708, 11.794], [-0.582, 4.659, 11.842], [1.318, 7.508, 11.843], [-3.305, 4.855, 11.879], [0.87, 3.366, 13.465], [2.911, 6.268, 13.473], [-2.211, 6.188, 13.574], [-0.336, 8.885, 13.604], [0.263, 6.186, 13.578], [-1.662, 3.446, 13.602], [2.067, 4.687, 13.715], [-0.109, 2.012, 15.634], [-0.558, 4.894, 15.607], [-1.409, 7.456, 15.619], [1.173, 7.437, 15.621], [1.979, 4.915, 15.621], [-3.149, 4.922, 15.612], [-0.237, 8.818, 15.626], [-1.618, 3.448, 15.62], [1.005, 3.411, 15.68], [1.175, 7.617, 17.621], [-0.083, 2.161, 17.63], [-1.349, 7.593, 17.649], [-0.241, 8.999, 17.65], [-1.521, 3.548, 17.656], [1.042, 3.555, 17.654], [-2.331, 6.09, 17.678], [0.237, 6.084, 17.676], [2.793, 6.088, 17.674], [0.276, 6.223, 19.705], [2.806, 6.246, 19.696], [-2.341, 6.262, 19.716], [-1.203, 7.631, 19.691], [1.366, 7.636, 19.699], [0.076, 2.196, 19.7], [-3.283, 4.739, 19.715], [-0.717, 4.734, 19.725], [1.849, 4.735, 19.73], [-0.71, 4.895, 21.758], [1.944, 4.819, 21.814], [-3.2, 4.84, 21.819], [-2.151, 6.291, 21.75], [0.407, 6.287, 21.752], [2.976, 6.279, 21.754], [-0.401, 8.827, 21.732], [-1.687, 3.392, 21.763], [0.883, 3.377, 21.746]]}}, {"contact_face": "(001)", "contact_strains_percent": [2.6, -5.6], "area_angstrom2": 62.8, "formula": "H33Si78V60", "electron_barrier_eV": 0.5, "hole_barrier_eV": 0.62, "interface_energy_J_per_m2": 0.64, "rough_electron_barriers_at_the_semiconductors_upper_and_lower_faces_from_the_field_in_its_middle_eV": [0.69, 0.31], "k_mesh": [6, 2, 1], "largest_force_eV_per_angstrom": 0.088, "relaxation_settled": true, "thickest_mixed_layer_angstrom": 2.3, "contact_atoms": 93, "contact_atoms_over_3.6_angstrom_from_the_semiconductors": 56, "structure_from_the_learned_potential": {"lattice_angstrom": [[0.0, 5.44, 0.0], [-11.539, 0.0, 0.0], [-3.525, 2.373, 38.578]], "species": ["V", "V", "V", "V", "V", "V", "V", "V", "V", "V", "H", "H", "H", "V", "V", "V", "V", "V", "V", "V", "V", "V", "V", "H", "H", "H", "H", "H", "Si", "Si", "Si", "Si", "Si", "Si", "Si", "Si", "Si", "Si", "Si", "Si", "Si", "Si", "Si", "Si", "Si", "Si", "Si", "Si", "Si", "Si", "Si", "Si", "Si", "Si", "Si", "Si", "Si", "Si", "Si", "Si", "Si", "Si", "Si", "Si", "Si", "Si", "Si", "Si", "Si", "Si", "Si", "Si", "Si", "Si", "Si", "Si", "Si", "Si", "Si", "Si", "Si", "Si", "Si", "Si", "Si", "Si", "Si", "Si", "Si", "Si", "Si", "Si", "Si", "Si", "Si", "Si", "Si", "Si", "Si", "Si", "Si", "Si", "Si", "Si", "Si", "V", "H", "H", "H", "V", "V", "V", "V", "V", "V", "V", "V", "V", "Si", "H", "H", "V", "V", "V", "V", "V", "V", "V", "V", "V", "V", "H", "H", "H", "H", "H", "H", "H", "H", "H", "H", "V", "V", "V", "V", "V", "V", "V", "V", "V", "V", "V", "V", "V", "V", "V", "V", "V", "V", "V", "V", "H", "H", "H", "H", "H", "H", "H", "H", "H", "H"], "cartesian_positions_angstrom": [[-3.329, 0.707, -15.945], [-7.914, 0.075, -15.883], [-5.609, 4.463, -15.886], [-3.309, 3.355, -15.867], [-7.956, 2.888, -15.892], [-5.607, 1.765, -15.87], [-10.285, 1.238, -15.867], [-0.972, 5.006, -15.835], [-1.004, 2.291, -15.846], [-10.242, 3.895, -15.837], [-2.644, 4.785, -15.046], [-9.532, 5.316, -15.055], [-7.284, 1.517, -15.093], [-1.998, 1.564, -13.772], [-4.243, 5.359, -13.75], [-6.49, 1.033, -13.662], [-6.548, 3.802, -13.694], [-4.282, 2.654, -13.682], [-8.887, 2.075, -13.665], [-11.283, 0.401, -13.651], [-11.223, 3.087, -13.635], [-1.95, 4.227, -13.524], [-8.856, 4.724, -13.54], [-3.488, 1.257, -12.8], [-5.717, 5.176, -12.733], [-9.76, 0.682, -12.818], [-7.981, 0.792, -12.736], [-1.297, 0.313, -12.719], [-5.74, 2.535, -11.62], [-3.714, 4.058, -11.612], [-1.67, 2.7, -11.579], [-11.45, 4.359, -11.522], [-7.681, 3.951, -11.483], [-9.737, 2.747, -11.491], [-3.833, 5.418, -9.686], [-5.767, 1.31, -9.638], [-1.924, 1.394, -9.636], [-7.699, 5.424, -9.619], [-9.604, 1.376, -9.58], [0.002, 0.072, -9.528], [-5.757, 2.718, -7.728], [-3.839, 4.096, -7.724], [-1.932, 2.73, -7.698], [-7.678, 4.088, -7.689], [-9.599, 2.734, -7.67], [0.002, 4.07, -7.674], [-1.928, 1.361, -5.776], [-9.61, 1.356, -5.764], [-5.761, 1.372, -5.783], [-0.002, 0.005, -5.764], [-7.68, 0.005, -5.765], [-3.85, -0.002, -5.78], [0.0, 4.08, -3.846], [-7.693, 4.08, -3.846], [-3.846, 4.08, -3.846], [-9.616, 2.72, -3.846], [-5.77, 2.72, -3.846], [-1.923, 2.72, -3.846], [-9.616, 1.36, -1.923], [-5.77, 1.36, -1.923], [-1.923, 1.36, -1.923], [-7.693, 0.0, -1.923], [-3.846, 0.0, -1.923], [0.0, 0.0, -1.923], [-7.693, 4.08, 0.0], [-3.846, 4.08, 0.0], [0.0, 4.08, 0.0], [-5.77, 2.72, 0.0], [-1.923, 2.72, 0.0], [-9.616, 2.72, 0.0], [-5.77, 1.36, 1.923], [-1.923, 1.36, 1.923], [-9.616, 1.36, 1.923], [-3.846, 0.0, 1.923], [0.0, 0.0, 1.923], [-7.693, 0.0, 1.923], [-3.846, 4.08, 3.846], [0.0, 4.08, 3.846], [-7.693, 4.08, 3.846], [-1.923, 2.72, 3.846], [-9.616, 2.72, 3.846], [-5.77, 2.72, 3.846], [-1.903, 1.364, 5.782], [-9.632, 1.374, 5.795], [-5.783, 1.337, 5.744], [0.01, -0.02, 5.801], [-7.725, 0.001, 5.764], [-3.835, 0.008, 5.755], [-5.804, 2.745, 7.608], [-3.862, 4.05, 7.636], [-7.725, 4.073, 7.675], [-1.902, 2.736, 7.712], [-11.512, 4.094, 7.775], [-9.617, 2.665, 7.789], [-3.924, 0.098, 9.435], [-5.821, 1.506, 9.566], [-1.951, 1.336, 9.601], [-7.58, 5.383, 9.618], [-9.542, 1.286, 9.769], [-0.001, 5.383, 9.782], [-6.969, 3.94, 11.408], [-4.148, 4.511, 11.489], [-2.72, 2.425, 11.537], [-9.187, 2.712, 11.659], [-11.414, 3.862, 11.664], [-5.248, 2.176, 11.86], [-6.314, 0.607, 12.342], [-1.646, 0.972, 12.662], [-9.305, 0.142, 12.726], [-1.004, 2.521, 13.46], [-3.3, 0.811, 13.487], [-5.561, 4.814, 13.528], [-7.73, 0.539, 13.572], [-3.339, 3.579, 13.624], [-7.72, 3.15, 13.632], [-10.05, 4.216, 13.643], [-0.85, 5.134, 13.677], [-10.099, 1.463, 13.666], [-5.457, 2.111, 14.134], [-0.336, 2.003, 14.999], [-2.724, 3.094, 15.169], [-4.293, 0.208, 15.76], [-8.849, 5.014, 15.74], [-1.925, 4.526, 15.752], [-6.56, 3.951, 15.799], [-8.889, 2.314, 15.768], [-11.11, 0.639, 15.789], [-11.169, 3.408, 15.782], [-1.922, 1.714, 15.834], [-6.672, 1.221, 15.907], [-4.243, 2.923, 16.014], [-5.687, 3.305, 17.244], [-3.529, 1.486, 16.717], [-1.242, 0.416, 16.728], [-10.284, 2.752, 17.183], [-8.009, 1.673, 17.216], [-5.925, 5.344, 16.797], [-3.62, 4.431, 16.887], [-1.085, 3.837, 17.191], [-10.5, 4.769, 16.75], [-7.994, 4.346, 17.179], [-7.389, 5.746, 18.21], [-5.055, 4.715, 18.238], [-2.729, 3.616, 18.24], [-0.433, 5.241, 18.19], [-9.675, 4.148, 18.201], [-7.378, 3.034, 18.227], [-5.068, 1.954, 18.25], [-2.749, 0.905, 18.216], [-0.441, 2.498, 18.192], [-9.693, 1.409, 18.187], [-6.066, 3.94, 20.318], [-3.757, 2.815, 20.324], [-1.47, 1.726, 20.289], [-10.709, 3.367, 20.294], [-8.4, 2.276, 20.301], [-6.077, 1.196, 20.321], [-3.78, 5.531, 20.329], [-1.47, 4.455, 20.311], [-10.696, 0.645, 20.288], [-8.393, 4.994, 20.292], [-5.417, 2.603, 21.332], [-2.883, 2.184, 21.77], [-0.57, 1.129, 21.725], [-9.815, 2.75, 21.742], [-7.459, 1.637, 21.708], [-5.159, 6.003, 21.746], [-2.851, 4.938, 21.742], [-0.548, 3.825, 21.737], [-9.765, 5.461, 21.704], [-7.52, 4.417, 21.742]]}, "structure_relaxed_in_r2scan": {"lattice_angstrom": [[0.0, 5.44, 0.0], [-11.539, 0.0, 0.0], [-3.372, 1.863, 38.446]], "species": ["V", "V", "V", "V", "V", "V", "V", "V", "V", "V", "H", "H", "H", "V", "V", "V", "V", "V", "V", "V", "V", "V", "V", "H", "H", "H", "H", "H", "Si", "Si", "Si", "Si", "Si", "Si", "Si", "Si", "Si", "Si", "Si", "Si", "Si", "Si", "Si", "Si", "Si", "Si", "Si", "Si", "Si", "Si", "Si", "Si", "Si", "Si", "Si", "Si", "Si", "Si", "Si", "Si", "Si", "Si", "Si", "Si", "Si", "Si", "Si", "Si", "Si", "Si", "Si", "Si", "Si", "Si", "Si", "Si", "Si", "Si", "Si", "Si", "Si", "Si", "Si", "Si", "Si", "Si", "Si", "Si", "Si", "Si", "Si", "Si", "Si", "Si", "Si", "Si", "Si", "Si", "Si", "Si", "Si", "Si", "Si", "Si", "Si", "V", "H", "H", "H", "V", "V", "V", "V", "V", "V", "V", "V", "V", "Si", "H", "H", "V", "V", "V", "V", "V", "V", "V", "V", "V", "V", "H", "H", "H", "H", "H", "H", "H", "H", "H", "H", "V", "V", "V", "V", "V", "V", "V", "V", "V", "V", "V", "V", "V", "V", "V", "V", "V", "V", "V", "V", "H", "H", "H", "H", "H", "H", "H", "H", "H", "H"], "cartesian_positions_angstrom": [[-3.494, 0.701, -15.938], [-8.026, 0.03, -15.822], [-5.714, 4.452, -15.801], [-3.421, 3.392, -15.785], [-8.053, 2.865, -15.847], [-5.736, 1.732, -15.785], [-10.404, 1.2, -15.873], [-1.134, 4.965, -15.818], [-1.126, 2.263, -15.803], [-10.358, 3.874, -15.741], [-2.698, 5.256, -14.651], [-9.652, 5.357, -14.884], [-7.478, 1.495, -14.954], [-2.118, 1.439, -13.763], [-4.354, 5.304, -13.725], [-6.69, 0.859, -13.584], [-6.729, 3.67, -13.684], [-4.402, 2.571, -13.709], [-9.096, 1.821, -13.719], [-11.416, 0.3, -13.643], [-11.34, 2.922, -13.605], [-2.011, 4.1, -13.525], [-9.058, 4.485, -13.431], [-3.62, 1.229, -12.765], [-5.82, 5.001, -12.734], [-9.902, 0.534, -12.731], [-8.108, 1.003, -12.522], [-1.395, 0.207, -12.672], [-5.798, 2.49, -11.624], [-3.759, 3.957, -11.62], [-1.697, 2.648, -11.572], [-11.46, 4.307, -11.553], [-7.666, 4.038, -11.413], [-9.67, 2.749, -11.525], [-3.866, 5.377, -9.713], [-5.768, 1.32, -9.613], [-1.936, 1.339, -9.644], [-7.697, 5.457, -9.576], [-9.608, 1.399, -9.596], [0.011, 0.045, -9.562], [-5.758, 2.731, -7.716], [-3.842, 4.097, -7.722], [-1.943, 2.709, -7.716], [-7.694, 4.085, -7.674], [-9.613, 2.729, -7.671], [-0.007, 4.063, -7.686], [-1.926, 1.362, -5.776], [-9.616, 1.353, -5.764], [-5.764, 1.372, -5.781], [-0.005, -0.002, -5.772], [-7.682, 0.005, -5.76], [-3.848, 0.001, -5.78], [0.0, 4.08, -3.846], [-7.693, 4.08, -3.846], [-3.846, 4.08, -3.846], [-9.616, 2.72, -3.846], [-5.77, 2.72, -3.846], [-1.923, 2.72, -3.846], [-9.616, 1.36, -1.923], [-5.77, 1.36, -1.923], [-1.923, 1.36, -1.923], [-7.693, 0.0, -1.923], [-3.846, 0.0, -1.923], [0.0, 0.0, -1.923], [-7.693, 4.08, 0.0], [-3.846, 4.08, 0.0], [0.0, 4.08, 0.0], [-5.77, 2.72, 0.0], [-1.923, 2.72, 0.0], [-9.616, 2.72, 0.0], [-5.77, 1.36, 1.923], [-1.923, 1.36, 1.923], [-9.616, 1.36, 1.923], [-3.846, 0.0, 1.923], [0.0, 0.0, 1.923], [-7.693, 0.0, 1.923], [-3.846, 4.08, 3.846], [0.0, 4.08, 3.846], [-7.693, 4.08, 3.846], [-1.923, 2.72, 3.846], [-9.616, 2.72, 3.846], [-5.77, 2.72, 3.846], [-1.902, 1.362, 5.779], [-9.628, 1.38, 5.797], [-5.785, 1.335, 5.745], [0.018, -0.012, 5.796], [-7.726, -0.001, 5.77], [-3.836, 0.011, 5.75], [-5.799, 2.74, 7.611], [-3.858, 4.05, 7.628], [-7.721, 4.075, 7.69], [-1.886, 2.753, 7.689], [-11.506, 4.111, 7.771], [-9.62, 2.669, 7.792], [-3.899, 0.114, 9.412], [-5.817, 1.509, 9.575], [-1.937, 1.359, 9.575], [-7.582, 5.392, 9.633], [-9.547, 1.296, 9.783], [-0.006, 5.387, 9.795], [-6.968, 3.966, 11.448], [-4.0, 4.65, 11.524], [-2.534, 2.472, 11.559], [-9.171, 2.699, 11.685], [-11.428, 3.809, 11.636], [-5.114, 2.298, 11.806], [-6.313, 0.469, 12.257], [-1.601, 1.012, 12.632], [-9.332, 0.121, 12.66], [-0.964, 2.55, 13.496], [-3.257, 0.835, 13.484], [-5.528, 4.791, 13.497], [-7.728, 0.456, 13.549], [-3.326, 3.564, 13.602], [-7.7, 3.089, 13.654], [-10.042, 4.179, 13.614], [-0.844, 5.14, 13.667], [-10.094, 1.406, 13.673], [-5.448, 2.033, 14.057], [-0.252, 1.881, 14.933], [-2.597, 3.006, 15.057], [-4.232, 0.107, 15.719], [-8.792, 4.952, 15.713], [-1.876, 4.46, 15.75], [-6.478, 3.849, 15.755], [-8.824, 2.239, 15.748], [-11.064, 0.547, 15.796], [-11.122, 3.333, 15.763], [-1.871, 1.644, 15.826], [-6.593, 1.112, 15.866], [-4.157, 2.809, 15.92], [-5.661, 3.0, 17.12], [-3.542, 1.436, 16.816], [-1.194, 0.403, 16.851], [-10.281, 2.445, 17.085], [-7.992, 1.377, 17.119], [-5.85, 5.288, 16.847], [-3.422, 4.531, 17.008], [-1.05, 3.518, 17.065], [-10.406, 4.725, 16.803], [-8.115, 3.723, 16.84], [-7.318, 5.498, 18.152], [-4.998, 4.446, 18.183], [-2.666, 3.355, 18.183], [-0.36, 4.979, 18.163], [-9.594, 3.896, 18.15], [-7.302, 2.799, 18.172], [-5.001, 1.712, 18.183], [-2.693, 0.638, 18.161], [-0.369, 2.253, 18.16], [-9.611, 1.159, 18.14], [-6.004, 3.621, 20.257], [-3.713, 2.518, 20.252], [-1.4, 1.446, 20.238], [-10.622, 3.079, 20.246], [-8.322, 1.97, 20.24], [-6.017, 0.899, 20.24], [-3.702, 5.248, 20.27], [-1.399, 4.167, 20.264], [-10.628, 0.357, 20.242], [-8.326, 4.683, 20.249], [-5.178, 2.643, 21.524], [-2.965, 1.37, 21.449], [-0.603, 0.498, 21.541], [-9.938, 1.854, 21.374], [-7.62, 0.73, 21.335], [-5.265, 5.218, 21.434], [-2.837, 4.393, 21.591], [-0.672, 2.966, 21.403], [-9.924, 4.561, 21.354], [-7.481, 3.91, 21.6]]}}], "notes_on_the_results": {"notes": ["at hole barriers under 0.25 eV the Fermi level is inside r²SCAN's own valence band, whose holes may hold the barrier up", "in all of its cells the two crystals have mixed, so the interface isn't abrupt: the barrier there is that of the mixed layer found, and not of the contact's own crystal and face, and the interface energy includes the heat of that reaction, as far as this thin cell and short search let it go", "the search could add or remove atoms at the chemical potentials given, as if from a reservoir, and the interface energy includes what that gained; had the two crystals been their only source, with pure elements left over, the same cells would give 0.79 J/m², or less if those elements reacted in turn"]}, "run_times": ["structure search with the learned potential PET-MAD, 8 runs (115 to 251 atoms): 639 to 1,498 s each on 16 vCPUs (AMD EPYC, Intel Xeon).", "r²SCAN relaxation in our DFT code, 4 runs (115 to 221 atoms): 108 to 1,059 s each on 16 vCPUs (AMD EPYC, Intel Xeon).", "r²SCAN single point in our DFT code (221 atoms): 2,182 s on 16 vCPUs (AMD EPYC).", "r²SCAN single point in our DFT code, 3 runs (115 to 215 atoms): 66 to 263 s each on 16 vCPUs (AMD EPYC)."]}